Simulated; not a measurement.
{"formula": "CuNiCoS4", "space_group": "Imma", "property": "orbital make-up of the electronic states", "method": {"name": "r²SCAN, with Löwdin's projections of the states", "program": "our DFT code", "known_error": "In our tests on 61 crystals, our DFT code and VASP agreed within 0.05 eV on a centre and 1 point on a share nine times in ten, but another choice of orbitals often changes a share by 10 to 60% of itself, and typically moves a centre by 0.1 eV, or by 0.3 for an early metal's d and 0.7 for a metal's p."}, "notes": ["Our DFT code projects the states on free atoms' orbitals, made orthogonal by Löwdin's method, and our own script averages over energy, so counts and shares are approximate.", "A shell's centre is the mean energy of the middle 80% of its filled states, over all its element's atoms, and its marks are the means around their 10% and 90% points. Its count includes its share of the bonds, so a formally empty shell has one too.", "Energies are from the Fermi level, and states are counted down to −12 eV, or −17 for S 3p. A shell may have gaps between its marks, so its centre is a mean and needn't be a level. Weight in a distant band can pull a mark far out, and the centre too.", "Densities of states are of both spins, and are converged to about 5%, except beside narrow peaks and in dips. Those at the Fermi level are averaged over about 0.1 eV, so beside a steep edge they take in its tail.", "The rest of the states lies in shells that aren't named, such as most elements' outer s, or in no orbital, as between the atoms. Most metals' empty p shells aren't projected on, so their neighbours' counts and shares take in part of that weight."], "values": {"filled_shells": {"Cu 3d": {"electrons_per_atom": 9.6, "centre_eV": -2.83, "lower_mark_eV": -4.6, "upper_mark_eV": -1.5}, "Ni 3d": {"electrons_per_atom": 8.5, "centre_eV": -3.18, "lower_mark_eV": -5.1, "upper_mark_eV": -1.8}, "Co 3d": {"electrons_per_atom": 7.6, "centre_eV": -2.16, "lower_mark_eV": -4.7, "upper_mark_eV": -0.9}, "S 3p": {"electrons_per_atom": 4.6, "centre_eV": -4.23, "lower_mark_eV": -6.6, "upper_mark_eV": -1.2}}, "states_at_the_fermi_level_per_eV_per_atom": 0.31, "mean_states_per_eV_per_atom_in_ranges_from_the_fermi_level": {"−1.5 to 0 eV": 0.65, "−0.3 to 0 eV": 0.29, "0 to 0.3 eV": 0.33, "0 to 1.5 eV": 0.5}, "shares_at_the_fermi_level_percent": {"S 3p": 57, "Ni 3d": 19, "Cu 3d": 12, "Co 3d": 6, "the rest": 6}, "states_at_the_fermi_level_per_eV_per_atom_of_its_element": {"Cu 3d": 0.27, "Ni 3d": 0.42, "Co 3d": 0.12, "S 3p": 0.31}}, "structure": {"cell": {"a": 6.672, "b": 6.748, "c": 9.457}, "sites": [["Cu", "4e", 0, 0.25, 0.6277], ["Ni", "4a", 0, 0, 0], ["Co", "4c", 0.25, 0.25, 0.25], ["S", "8h", 0, 0.0269, 0.2396], ["S", "8i", 0.2273, 0.25, 0.0131]], "relaxed_in": "r²SCAN", "starting_structure": "a calculated one from the Materials Project"}, "ground_state": {"method": "r²SCAN", "program": "our DFT code", "energy_above_hull_meV_per_atom": 0, "magnetic_order": "none"}, "notes_on_the_results": {"notes": ["Within 1.5 eV of the Fermi level the density of states, per eV and atom and averaged over about 0.1 eV, is highest (1.32) at −1.45 eV. Within 1.5 eV of the Fermi level it is lowest (0.28) at −0.10 eV."]}, "run_times": {"this_property": ["Our DFT code, r²SCAN single point with density of states (14 atoms, 7×7×7 k-mesh, 12×12×12 k-mesh for the density of states): 39 s on 16 vCPUs (AMD EPYC)."]}}